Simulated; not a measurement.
{"material": "amorphous Si₆₇C₃₃ at 2.376 g/cm³", "nominal_atomic_percent": {"C": 33.0, "Si": 67.0}, "how_its_cells_were_made": "Learned potentials (NEPs) cooled 6 melts of about 100 atoms (starting temperature 3100 to 3600 K) at 28 to 120 K/ps, at the stated density. Of several coolings of each, the amorphous one of lowest energy was annealed by the learned potential PET-MAD. The amorphous ones were 6 from the NEP fitted to PBEsol. VASP, in r²SCAN+rVV10 without spin, then relaxed each glass's atoms at 0 K. Springs hindered gas molecules from forming while it was hot. The density is an input. So fast a quench leaves far more dangling bonds than a real film has, and the composition may really crystallise or unmix.", "cell": "Number 4 of 6. One cell's values scatter about the glass's.", "atoms_in_the_cell": {"C": 33, "Si": 67}, "structure": {"method": "A learned potential's quench, last relaxed in r²SCAN+rVV10 by our DFT code.", "cubic_cell_side_angstrom": 11.677, "positions_angstrom": {"C": [[1.93, 8.64, 7.38], [8.57, 2.95, 6.85], [9.97, 11.12, 5.11], [1.5, 4.74, 1.6], [10.18, 0.74, 8.1], [10.75, 9.48, 2.38], [9.33, 8.04, 4.74], [4.74, 8.43, 7.24], [10.0, 8.55, 11.31], [3.33, 10.19, 5.07], [7.35, 9.93, 6.16], [2.62, 1.79, 4.82], [9.23, 6.12, 7.23], [6.2, 7.38, 4.44], [0.49, 9.08, 4.69], [10.53, 9.23, 7.44], [4.41, 3.73, 3.05], [0.94, 0.12, 3.51], [8.56, 3.23, 11.43], [1.06, 1.87, 8.76], [8.03, 8.01, 1.89], [0.94, 11.37, 6.52], [3.29, 11.09, 8.42], [8.95, 10.95, 0.58], [10.32, 4.04, 9.27], [5.5, 6.31, 1.43], [0.06, 6.79, 9.32], [1.18, 7.83, 0.53], [10.51, 5.58, 0.3], [7.84, 6.44, 10.73], [2.9, 7.3, 3.37], [11.1, 2.19, 5.33], [11.56, 6.57, 3.06]], "Si": [[0.27, 4.32, 0.12], [7.21, 6.89, 0.82], [10.97, 2.07, 9.31], [3.41, 9.75, 7.0], [1.99, 10.8, 2.27], [7.29, 6.31, 7.25], [6.26, 6.43, 9.61], [1.44, 0.07, 8.3], [0.38, 5.62, 4.75], [1.69, 3.35, 7.92], [3.49, 2.65, 6.33], [11.63, 3.73, 6.27], [7.45, 11.39, 11.17], [0.47, 9.61, 1.03], [1.77, 7.54, 8.88], [2.22, 9.05, 3.93], [9.26, 9.57, 5.98], [9.27, 9.18, 1.26], [3.86, 10.06, 10.09], [8.76, 8.02, 10.04], [2.1, 11.67, 5.07], [1.5, 6.66, 2.07], [5.41, 8.59, 9.05], [3.19, 7.2, 7.05], [11.29, 7.19, 11.24], [9.16, 2.61, 5.13], [5.59, 4.32, 1.72], [2.72, 8.0, 11.0], [0.8, 1.93, 4.03], [6.31, 8.27, 6.24], [10.85, 10.75, 8.77], [7.64, 1.93, 10.22], [10.29, 5.41, 2.21], [0.37, 4.88, 9.42], [4.5, 6.15, 11.35], [0.53, 9.45, 6.51], [4.41, 4.42, 4.84], [8.73, 0.48, 4.07], [9.19, 4.86, 10.78], [8.6, 4.65, 3.9], [4.8, 10.15, 3.71], [4.32, 3.77, 11.42], [4.14, 0.01, 2.06], [7.73, 8.27, 3.67], [10.2, 7.47, 8.29], [5.07, 11.61, 11.55], [9.15, 0.83, 1.68], [10.32, 2.31, 0.01], [10.96, 0.59, 6.31], [3.59, 2.01, 3.15], [9.68, 6.31, 5.41], [10.91, 8.16, 3.69], [2.74, 6.17, 4.94], [9.68, 4.26, 7.52], [7.04, 10.46, 4.34], [6.94, 11.26, 7.52], [2.96, 3.61, 1.64], [0.34, 3.96, 2.94], [4.84, 7.61, 3.03], [11.27, 10.58, 3.85], [6.54, 5.57, 5.04], [5.22, 1.91, 10.15], [4.62, 0.79, 8.0], [10.5, 10.37, 11.08], [8.42, 1.46, 7.92], [7.34, 9.87, 9.4], [7.7, 2.94, 1.41]]}}, "density": {"method": "It's an input.", "g_per_cm3": 2.38}, "pressure": {"method": "The static pressure at that density, in r²SCAN+rVV10 by our DFT code.", "known_error": "It was within 1.5 GPa of VASP's in 19 films. It depends on the quench, and isn't a prediction of a deposited film's stress.", "gpa": -7.6}, "thermal_conductivity": {"method": "Calculated by the harmonic theory of Allen and Feldman, in r²SCAN+rVV10 without spin, by our plane-wave PAW DFT code. That relaxed the cell's atoms again at its volume, to 0.003 eV/Å, and found its force constants by perturbation theory, at 500 eV and the k-point (¼, ¼, ¼). They were interpolated to 4×4×4 wavevectors. The long-ranged forces of the Born charges are left out in this cell, where the filled and empty levels at that k-point, which may be a defect's, lie within 0.5 eV, and the levels there are smeared by 0.05 eV. A mode's diffusivity sums its couplings to the others by the heat flux, and we gave that sum's delta function a Gaussian's standard deviation of 1.3 meV, which is four spacings of the lower half of the modes. The modes have Bose–Einstein statistics, and the structure is frozen at every temperature. Anharmonicity, the long free paths of sound waves, any electrons' heat and a film's interfaces are left out.", "known_error": "It failed its check, and can read far too low. For 17 films of silicon nitride, silicon and carbon at room temperature, it gave a median 0.7 of the measured value, and 0.4 to 1.0 for eight in ten. It told them apart no better than one constant does. Hydrogenated silicon came out at a third of the measured value, and a bulk diamond-like carbon at under a tenth. Three carbon films read 0.8 to 1.5 at room temperature, and 0.4 to 0.9 at 100 K.", "cautions": ["Some of these results are doubtful; see the notes after them."], "at_300_k_w_per_m_k": 0.861, "along_x_y_and_z_at_300_k_w_per_m_k": [0.819, 0.882, 0.882], "by_temperature_w_per_m_k": {"100 K": 0.43, "150 K": 0.621, "200 K": 0.739, "250 K": 0.813, "300 K": 0.861, "400 K": 0.916, "500 K": 0.944, "600 K": 0.961}, "notes_on_the_results": {"cautions": ["In this cell, halving or doubling the Gaussian changes the value at 300 K by 10%.", "In this cell, halving or doubling the Gaussian changes the value at 100 K by 20%."]}}, "run_times": ["r²SCAN+rVV10 relaxation, perturbation theory and Allen–Feldman sums in our DFT code (100 atoms): 602 s on 16 vCPUs (AMD EPYC)."]}